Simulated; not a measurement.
{"formula": "LaYAg2As4", "space_group": "P4mm", "property": "plasma frequency and Fermi velocity", "method": {"name": "r²SCAN", "program": "The DFT code and BoltzTraP2 26.3.1", "known_error": "In our tests on 28 metals, its plasma frequencies missed the measured ones by 13% in the median and were mostly too high, most of all in the magnets Fe and FeSn, at 1.7 and 2.6 times the measured."}, "notes": ["BoltzTraP2 interpolated the bands from 1887 irreducible k-points. The sums over the Fermi surface are at 300 K, without spin–orbit coupling. The plasma frequency is Drude's, unscreened. All electrons are taken to have one mean free path λ, which isn't calculated. Correlations that make electrons heavier are left out."], "values": {"plasma_frequency_eV": 4.96, "rms_fermi_velocity_1e5_m_per_s": 10.4, "resistivity_times_mean_free_path_1e-16_ohm_m2": 23.2, "lowest_plasma_frequency_eV": 0.84, "highest_plasma_frequency_eV": 6.05, "resistivity_times_mean_free_path_along_best_axis_1e-16_ohm_m2": 15.7, "resistivity_times_mean_free_path_along_worst_axis_1e-16_ohm_m2": 610}, "structure": {"cell": {"a": 4.019, "c": 10.688}, "sites": [["La", "1a", 0, 0, 0], ["Y", "1b", 0.5, 0.5, 0.454], ["Ag", "2c", 0.5, 0, 0.7196], ["As", "1a", 0, 0, 0.5419], ["As", "1b", 0.5, 0.5, 0.8958], ["As", "2c", 0.5, 0, 0.2354]], "relaxed_in": "r²SCAN", "starting_structure": "a calculated one from the Open Quantum Materials Database"}, "ground_state": {"method": "r²SCAN", "program": "dft", "energy_above_hull_meV_per_atom": 44, "magnetic_order": "none"}, "notes_on_the_results": {"notes": ["The plasma frequency is 6.05 eV in the ab plane and 0.84 along c, with a root mean square of 4.96. On their own k-mesh, these sums have 0.19 states per eV and atom at the Fermi level.", "The resistivity times λ is 15.7 × 10⁻¹⁶ Ω m² in the ab plane and 610 along c, with a harmonic mean of 23.2."]}, "run_times": {"this_property": ["r²SCAN single point with band energies, 2 runs (8 atoms, 256 k-points): 28 s (bands at 126 k-points) and 29 s (bands at 50 k-points) on 4 vCPUs (AMD EPYC).", "r²SCAN single point with band energies, 8 runs (8 atoms, 256 k-points): from 10 s (bands at 288 k-points) to 35 s (bands at 944 k-points) on 16 vCPUs (AMD EPYC), summing to 3.0 min.", "BoltzTraP2, band interpolation and Boltzmann transport, 5 runs (8 atoms, 4 bands): from 9 s (50 irreducible k-points) to 43 s (1,887 irreducible k-points) on 4 vCPUs (Intel Xeon), summing to 88 s.", "Together these used 58 vCPU-minutes."]}}